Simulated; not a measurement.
{"formula": "Sr2PuNbO6", "space_group": "C2/m", "property": "band gap", "method": {"name": "HSE06, without phonons or spin–orbit coupling", "program": "dft", "known_error": "We have no test on such magnets, and in our tests on four magnetic dioxides of actinides HSE06 missed the measured gap by 0.3 eV on average."}, "notes": ["The least direct gap is taken within one spin.", "HSE06 with spin–orbit coupling isn't set up here for magnets.", "Spin–orbit coupling, which is left out, splits a partly filled f shell, and may change this gap markedly.", "Coordinates of k are in the reciprocal axes of the conventional cell.", "The remaining notes are on the crystal's structure and ground state.", "A partly filled 5f shell has several states in r²SCAN, and a calculation can end in one that is up to 0.1 eV per atom above the lowest, with another gap and another ranking of the magnetic orders.", "r²SCAN puts the filled 5f levels of plutonium too high and the empty ones too low, so the real gap may be much wider than r²SCAN's, as it was by 1.5 to 2 eV in our tests of three dioxides.", "r²SCAN can choose the wrong magnetic order, or give one to a crystal that really has none."], "caution": "The crystal's structure or ground state is in some doubt; see the notes after the results.", "structure": {"cell": {"a": 10.115, "b": 5.87, "c": 5.955, "beta": 123.85}, "sites": [["Sr", "4i", 0.2454, 0, 0.7276], ["Pu", "2a", 0, 0, 0], ["Nb", "2d", 0, 0.5, 0.5], ["O", "4i", 0.273, 0, 0.1756], ["O", "8j", 0.0581, 0.2619, 0.329]], "relaxed_in": "r²SCAN", "starting_structure": "a calculated one from the Open Quantum Materials Database"}, "values": {"band_gap_eV": 1.69, "gap_type": "indirect", "valence_top_at": "zone-boundary point k = (0.5, 0.5, −0.5)", "conduction_bottom_at": "Γ", "least_direct_gap_eV": 1.75, "least_direct_gap_at": "Γ", "band_gap_with_spin_orbit_eV": null}, "ground_state": {"method": "r²SCAN", "program": "dft", "energy_above_hull_meV_per_atom": 13, "band_gap_eV": 0.35, "band_gap_with_spin_orbit_eV": 0.0, "magnetic_order": "ferromagnetic", "kind_of_order_is_decided_in_this_method": false}, "notes_on_the_results": {"notes": ["Both edges belong to the majority spin.", "The remaining notes are on the crystal's structure and ground state.", "The crystal's relaxation began in space group P-1 with 10 atoms in the primitive cell, and ended within 0.03 Å of the higher symmetry of space group C2/m.", "The ground state's moments on plutonium are the spins alone, without the orbital moments that spin–orbit coupling brings. The real moments on plutonium, and their order, may be quite different, or they may vanish.", "The magnetic order is undecided, since the lowest states are too close to rank with confidence.", "The gap depends on the order: in r²SCAN and on the same k-points, another state, with opposed spins and no net moment, has a gap that is 0.21 eV wider."]}, "run_times": {"this_property": ["HSE06 single point with band energies, 2 runs (10 atoms, 60 k-points, bands at 7 k-points, spin-polarised): 4.9 to 5.6 min each on 16 vCPUs (Intel Xeon).", "PBEsol+U single point, 3 runs (10 atoms, 3×3×3 k-mesh, spin-polarised): 8 to 37 s each on 4 vCPUs (Intel Xeon), summing to 57 s.", "PBEsol+U search for the lowest filling of the orbitals (10 atoms, 3×3×3 k-mesh, spin-polarised, light settings): 81 s on 4 vCPUs (Intel Xeon).", "Together these used 3.0 vCPU-hours."]}}